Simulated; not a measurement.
{"formula": "Ho2CuGe6", "space_group": "Amm2", "property": "optical response and colour of a metal", "method": {"name": "r²SCAN", "program": "our DFT code", "known_error": "In our tests on 21 metals, its reflectance near 633 nm missed the measured one by 4 percentage points in the median, but by 19 to 28 in copper, TiN and AuAl₂, and in an earlier test by 38 in VN."}, "notes": ["The spectrum is that of independent particles, without local fields or spin–orbit coupling. The free electrons' damping isn't calculated, but taken as 0.1 eV. The transitions between bands are smeared by 0.1 eV, and their lifetimes, which would smooth peaks and dips, are left out.", "A reflectance is a flat surface's at normal incidence, and the colour is that of its mirror reflection in daylight. They and ε are means over polarisations. The film is free-standing and has that mean ε, and the sunlight is AM1.5G. The sphere is far smaller than the wavelength, and a value for a range is a mean over photon energy.", "The 4f electrons of Ho are held in the core, so every transition from or to them is missing.", "The lowest plasmon is taken as the first energy at which ε₁ rises through zero with an ε₂ under 2, or under 5 if that zero is sharp. The strongest peak of energy loss can lie far higher. Over 8 eV ε₁ often grazes zero, so the plasmon can be many eV wide, and another zero could have counted. Its energy hasn't been tested against measurement.", "The remaining notes are on the crystal's structure and ground state.", "Ho is calculated as trivalent, with its 4f electrons held in the core, so their moment and levels are left out. Its PAW file is pslibrary's, regenerated with an added f projector that was set by agreement with VASP."], "structure": {"cell": {"a": 4.061, "b": 3.996, "c": 21.221}, "sites": [["Ho", "2a", 0, 0, 0], ["Ho", "2a", 0, 0, 0.3343], ["Cu", "2b", 0.5, 0, 0.5553], ["Ge", "2a", 0, 0, 0.6152], ["Ge", "2a", 0, 0, 0.731], ["Ge", "2b", 0.5, 0, 0.1157], ["Ge", "2b", 0.5, 0, 0.232], ["Ge", "2b", 0.5, 0, 0.4469], ["Ge", "2b", 0.5, 0, 0.8753]], "relaxed_in": "r²SCAN", "starting_structure": "a calculated one from the Materials Project"}, "values": {"unscreened_plasma_energy_of_free_electrons_eV": 3.98, "least_unscreened_plasma_energy_over_polarisations_eV": 2.92, "polarisation_of_plasmon_and_onset": "along b", "lowest_plasmon_eV": 16.18, "interband_onset_eV": null, "reflectance_percent": {"450 nm": 60, "550 nm": 63, "633 nm": 63, "650 nm": 64}, "permittivity_at_633_nm": {"ε1": -5.5, "ε2": 24}, "interband_ε2": {"0.5 eV": 78, "0.75 eV": 74, "1 eV": 53, "1.25 eV": 35, "1.5 eV": 31, "2 eV": 24, "3 eV": 16, "5 eV": 8.6}, "plasmonic_quality_−ε1/ε2_at_633_nm": 0.23, "colour_CIELAB": {"L*": 83, "a*": 0, "b*": 2, "C*": 2}, "sunlight_absorbed_by_an_opaque_piece_percent": 36, "daylight_through_a_10_nm_film_percent": 20, "width_of_hyperbolic_range_eV": 0.0, "absorption_of_a_small_sphere_in_water_um2_per_um3": {"400 to 700 nm": 12, "700 to 1350 nm": 3.4}, "mean_interband_ε2_from_800_to_2500_nm": 52}, "ground_state": {"method": "r²SCAN", "program": "our DFT code", "energy_above_hull_meV_per_atom": 64, "magnetic_order_without_4f_moments": "none"}, "notes_on_the_results": {"notes": ["The free electrons' plasma energy is 3.98 eV (4.3 along a, 4.6 along b and 2.9 along c). The plasmon is given for light polarised along b, where the crystal conducts best. With the transitions between bands, the lowest plasmon lies at 16.18 eV, where that polarisation's ε₁ rises through zero and ε₂, with the free electrons' part, is 0.26.", "For light polarised along b, the ε₂ of the transitions between bands is already over 1 at 0.3 eV, the lowest energy that is looked at, so no onset is given. A clear window, in which it stays under 1 just above the plasmon, is looked for only where the plasmon lies under 5 eV.", "At 633 nm, by axis, ε is −16 + 23i along a, −14 + 28i along b and 14 + 22i along c. Depending on the polarisation, it reflects 71% along a, 70% along b and 50% along c, a contrast of 21 points.", "The absorption of a small sphere of it in water has no strong, clear peak between 0.5 and 5 eV, but rises to 61 μm² per μm³ by 5 eV. The sphere's plasmon needs ε₁ near −3.5 and a small ε₂.", "From 0.46 eV to 3.34 eV, ε₁ is negative for one polarisation and positive for another. But to count as hyperbolic it has to be larger in size than ε₂ in both, and no such range is 0.05 eV wide. Within that stretch it comes nearest at 1.37 eV, where ε is −22 + 32i along a, −13 + 40i along b and 15 + 22i along c."]}, "run_times": {"this_property": ["Our DFT code, r²SCAN single point with independent-particle optics (9 atoms, 432 k-points, 61 empty bands): 28 min on 4 vCPUs (AMD EPYC)."]}}